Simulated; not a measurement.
{"formula": "AgPdO(PO4)", "space_group": "P-1", "property": "band gap and magnetic moments under pressure", "method": {"name": "r²SCAN, from cells of slightly less and more volume with the shape and atoms relaxed, at 0 K", "program": "dft", "known_error": "In our tests of r²SCAN on nine mostly stiff crystals without moments, the gap's dE/d ln V was on average 1.0 eV from the measured one and its dE/dP 7 meV per GPa, though a soft crystal's error per GPa can be many times that, and those tests say nothing of a magnet's slopes."}, "notes": ["The remaining notes are on the crystal's structure and ground state.", "r²SCAN can choose the wrong magnetic order, or give one to a crystal that really has none."], "caution": "Some of these results are doubtful; see the notes after them.", "values": {"gap_slope_with_pressure_meV_per_GPa": -4.5, "gap_slope_with_log_volume_eV": 0.43, "least_direct_gap_slope_with_log_volume_eV": 0.71, "log_moment_slope_with_log_volume": 0.36, "hydrostatic_bulk_modulus_GPa": 94.4}, "structure": {"cell": {"a": 5.337, "b": 5.7, "c": 7.068, "alpha": 105.01, "beta": 105.74, "gamma": 103.17}, "sites": [["Ag", "2i", 0.3351, 0.6615, 0.2672], ["Pd", "1a", 0, 0, 0], ["Pd", "1b", 0, 0, 0.5], ["P", "2i", 0.3239, 0.6989, 0.7619], ["O", "2i", 0.1035, 0.6916, 0.871], ["O", "2i", 0.1202, 0.9361, 0.2655], ["O", "2i", 0.2633, 0.4266, 0.6145], ["O", "2i", 0.3219, 0.8918, 0.6453], ["O", "2i", 0.3878, 0.2295, 0.0675]], "relaxed_in": "r²SCAN", "starting_structure": "a calculated one from the Alexandria database"}, "ground_state": {"method": "r²SCAN", "program": "dft", "energy_above_hull_meV_per_atom": 44, "band_gap_eV": 0.26, "magnetic_order": "antiferromagnetic"}, "notes_on_the_results": {"notes": ["With 1% less and more volume (steps of 0.01 in ln V), and the shape and atoms relaxed, in the same magnetic order, the pressure changes by +0.97 and −0.92 GPa, which is a bulk modulus of 94.4 GPa. Each 1% of volume changes a by 0.16%, b by 0.43% and c by 0.36%, and the angles too.", "The r²SCAN gap changes by −4 meV when squeezed and by +4 meV when stretched, so dE/d ln V is 0.43 eV and dE/dP is −4.5 meV per GPa.", "The least direct gap changes by −7 meV when squeezed and by +7 meV when stretched, so its dE/d ln V is 0.71 eV and its dE/dP is −7.5 meV per GPa.", "The integral of the spin density's size, which is 0.13 μB per atom, changes by −0.36% when squeezed and by +0.37% when stretched, so d ln m/d ln V is 0.36.", "A slope of under 1 eV in the volume is within the method's error, so even its sign is unsure.", "The remaining notes are on the crystal's structure and ground state.", "The crystal's relaxation began in space group C2/c with 16 atoms in the primitive cell, and didn't keep that symmetry.", "Without a U, the gap in r²SCAN of a compound with moments on an open d shell can be several times too narrow."]}, "run_times": {"this_property": ["r²SCAN relaxation in a fixed cell, 9 runs (32 atoms, 120 k-points, spin-polarised): from 56 s (1 step) to 3.5 min (8 steps) on 16 vCPUs (AMD EPYC), summing to 22 min.", "r²SCAN single point with band energies, 3 runs (32 atoms, 120 k-points, bands at 227 k-points, spin-polarised): 1.7 to 2.2 min each on 16 vCPUs, summing to 5.9 min.", "Together these used 7.5 vCPU-hours."]}}